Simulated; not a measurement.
{"formula": "CsPbBr3", "space_group": "Pnma", "property": "the gap's shift by zero-point motion and by warming, and its slope", "method": {"name": "the gap with temperature, starting from the crystal as relaxed in r²SCAN+rVV10", "program": "VASP 6.6.1; our DFT code; the learned potential PET-OMAD", "settings": {"functional": "r2SCAN"}, "run_in": "r²SCAN", "in_general": "Second-order perturbation theory (Allen, Heine and Cardona, non-adiabatic) shifts the ground state's band edges by PBEsol's or r²SCAN's harmonic phonons, corrected for long polar waves. Thermal expansion comes from a learned potential, which relaxes the crystal itself, and its effect from the ground state's method. Anharmonicity, spin–orbit coupling and excitons are omitted. PBE's zero-point shifts mostly lie within 25% of measured ones (Miglio and others, 2020), and slopes are usually too gentle. A run that names no functional takes r²SCAN where the tool allows that for the crystal, and otherwise PBEsol. In our tests on 15 crystals, r²SCAN's zero-point shifts were 40% over measured ones at the median. PBEsol's shifts are ABINIT's or Quantum ESPRESSO 7.5's, with our own pseudopotentials. r²SCAN's are VASP's, from displaced supercells. Our scripts join the sums and work out α, the expansion, supercells' force constants and, outside ABINIT, the longest waves."}, "caution": "Some of these results are doubtful; see the notes after them.", "values": {"zero-point_shift_of_the_gap_with_r²SCAN's_phonons_in_meV": null, "shift_of_the_gap_at_300_K_from_the_static_crystal's_with_r²SCAN's_phonons_in_meV": null, "change_of_the_gap_with_temperature_near_300_K_with_r²SCAN's_phonons_in_meV/K": null, "change_of_the_gap_with_temperature_near_300_K_at_a_fixed_lattice_with_r²SCAN's_phonons_in_meV/K": null, "zero-point_shift_of_the_gap_at_a_fixed_lattice_with_r²SCAN's_phonons_in_meV": null, "shift_of_the_gap_at_300_K_at_a_fixed_lattice_with_r²SCAN's_phonons_in_meV": null, "band_gap_at_300_K_with_r²SCAN's_phonons_in_eV": null, "Fröhlich_coupling_α_of_the_more_strongly_coupled_carrier_with_r²SCAN's_phonons": null}, "structure": {"cell": {"a": 8.434, "b": 11.736, "c": 7.909}, "sites": [["Cs", "4c", 0.0727, 0.25, 0.4746], ["Pb", "4a", 0, 0, 0], ["Br", "4c", 0.4958, 0.25, 0.57], ["Br", "8d", 0.196, 0.5362, 0.6891]], "relaxed_in": "r²SCAN+rVV10", "starting_structure": "a measured one from the Crystallography Open Database"}, "notes_on_the_results": {"notes": ["The gap with temperature, by the non-adiabatic theory of Allen, Heine and Cardona in VASP, with r²SCAN's electrons and harmonic phonons in the ground state's own cell: not settled. The phonons were calculated in one supercell, of 80 atoms and with one wave vector for its electrons, and interpolated to a mesh of 10×6×10, with a correction for longer polar waves. Halving that mesh moves the shifts at 0 and 300 K by 68 and 23 meV, and the slope by 0.20 meV/K, which is too much to trust them. What was calculated follows, but may be far off, and counts as no value. Between the ground state's band edges this calculation has a gap of 2.38 eV.", "At a fixed lattice, zero-point motion moves the valence edge (at Γ) by +55 meV and the conduction edge (at Γ) by −68, and so the gap by −123. At 300 K these are −37, −101 and −65 meV.", "For comparison, the long-range field of polar phonons alone would bind a hole by 48 meV (α = 2.6, with ⟨√m⟩² = 0.27 electron masses), and an electron by 56 meV (α = 3.1, with ⟨√m⟩² = 0.37 electron masses). That is Fröhlich's αħω, with ε∞ = 4.1, ε₀ = 16.5 and a mean polar phonon of 18 meV. The Born charges and ε∞ are by perturbation theory in our DFT code, with r²SCAN.", "The phonons' mean energy is 8 meV. The atoms' root mean square displacements along one axis at 0 and 300 K are, in pm: Br 6.2 and 21.3; Cs 5.8 and 22.3; Pb 4.0 and 14.3.", "The thermal expansion is left out, since in the learned potential PET-OMAD, which relaxes the structure in place of DFT, some modes change so steeply with strain that the approximation fails by 300 K, as it does near a soft mode or in a very anharmonic crystal. Taken at face value it gives a mean linear coefficient of 20.3 × 10⁻⁶/K.", "Without the expansion there are no totals. At a fixed lattice, the gap changes by +0.097 meV/K near 300 K. None of these shifts is settled.", "The phonons were calculated in one supercell, of 80 atoms and with one wave vector for its electrons, and interpolated to a mesh of 10×6×10, with a correction for longer polar waves. Halving that mesh moves the shifts at 0 and 300 K by 68 and 23 meV, and the slope by 0.20 meV/K, which is too much to trust them. The sum's broadening, of 20 meV, makes the polar phonons' part of the slope a tenth or two too steep. Br and Cs move so far that anharmonicity, which is left out, probably matters at 300 K. Spin–orbit coupling is left out, which with Pb can change an edge and its shift.", "In a first supercell, of 40 atoms, a phonon branch came out imaginary or nearly so between the calculated wave vectors, so the run was repeated in one of 80 atoms, whose result this is. The first supercell's shifts at a fixed lattice, at 0 and 300 K, were −121 and −26 meV, with a slope of +0.224 meV/K."]}, "run_times": {"this_calculation": ["Our DFT code, r²SCAN single point (20 atoms, 24 k-points): 14 s on 4 vCPUs (AMD EPYC).", "Our DFT code, r²SCAN DFPT permittivity and Born charges with their ground state (20 atoms, 24 k-points, 480-point k-mesh for the field's response in a reduced basis): 5.6 min on 16 vCPUs (AMD EPYC).", "The learned potential PET-OMAD, relaxation, and quasi-harmonic phonons in supercells (20-atom unit cell): 3.6 min on 4 vCPUs (AMD EPYC)."]}}